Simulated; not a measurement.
{"formula": "Ni5RuZn4", "space_group": "P4/mmm", "property": "Bader charges", "method": {"name": "r²SCAN, with Bader's analysis of the density", "program": "our DFT code", "known_error": "In our tests on over 100 crystals, our DFT code's and VASP's mean charges of an element differed by 0.01 e in the median, and by about 0.3 e at most, in perchlorates, where our DFT code's match a calculation with all the electrons."}, "notes": ["Sites are numbered by element in the order of the structure's list, and are given only where an element's atoms differ by 0.05 e or more.", "A Bader charge is not an oxidation state: in a salt it's usually smaller, and in an alloy it also counts how the atoms share the space.", "Our own script averages the atoms' charges, and gives any maximum of the density on a bond between two like atoms of a non-metal or metalloid to those atoms.", "Electrons between the atoms, as in an electride, count as an atom's unless the density has a maximum there."], "caution": "The crystal's structure or ground state is in some doubt; see the notes after the results.", "values": {"mean_charges_e": {"Ni": -0.18, "Ru": -0.02, "Zn": 0.22}, "charges_of_unlike_sites_e": {"Ni1": -0.23, "Ni2": -0.23, "Ni3": -0.09}, "mean_basin_volumes_Å3": {"Ni": 11.6, "Ru": 13.9, "Zn": 11.1}}, "structure": {"cell": {"a": 2.625, "c": 16.92}, "sites": [["Ni", "1a", 0, 0, 0], ["Ni", "2g", 0, 0, 0.1966], ["Ni", "2g", 0, 0, 0.3965], ["Ru", "1d", 0.5, 0.5, 0.5], ["Zn", "2h", 0.5, 0.5, 0.0983], ["Zn", "2h", 0.5, 0.5, 0.2953]], "relaxed_in": "r²SCAN", "starting_structure": "a calculated one from the Alexandria database"}, "ground_state": {"method": "r²SCAN", "program": "our DFT code", "energy_above_hull_meV_per_atom": 43, "magnetic_order": "ferromagnetic", "kind_of_order_is_decided_in_this_method": false}, "notes_on_the_results": {"notes": ["The remaining notes are on the crystal's structure and ground state.", "The magnetic order is undecided, since the lowest states are too close to rank with confidence. DFT often gives a metal weak moments that the real one lacks, so this one's may not be real.", "The ground state leaves out spin–orbit coupling, which is strong on Ru, and can change or remove the moments, and with them the order and any gap."]}, "run_times": {"this_property": ["Our DFT code, r²SCAN single point with Bader charges (10 atoms, 676 k-points, spin-polarised): 2.5 min on 4 vCPUs (AMD EPYC)."]}}